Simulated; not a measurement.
{"material": "amorphous La₅₅Y₁₇Ba₁₄Si₁₄ oxynitride with 44% N", "family": "amorphous high-κ oxides", "design": {"base": "La", "second": "Si", "second_percent": 14, "third": "Ba", "third_percent": 14, "fourth": "Y", "fourth_percent": 17, "nitrogen": 44}, "nominal_atomic_percent": {"Ba": 6.28, "La": 24.67, "N": 24.26, "O": 30.88, "Si": 6.28, "Y": 7.62}, "method": "The learned potential PET-MAD-S 1.6 cooled 6 melts of about 99 atoms (starting temperature 3600 to 4300 K) at 80 to 95 K/ps, with its pressure corrected to DFT's, to 45% of their starting temperature, and then to 300 K in a few ps. r²SCAN+rVV10 then relaxed each glass's atoms and volume at 0 K. Springs kept the hot anions from pairing. So fast a quench leaves more disorder than a real glass has, and the composition may really crystallise or unmix. VASP then calculated the cells in r²SCAN+rVV10 at one k-point, without spin. A cell counts as relaxed if no force is over 0.15 eV/Å. A learned potential proposes how the ions follow a strain or a field, and directions in which it slides are pinned. That can leave one cell's modulus a fifth too high. The moduli are Voigt's averages, an upper bound. Neighbours are counted within 1.32 times the cation's usual distance to its three nearest anions, and their means are over the cations. The mean bond length averages each kind of bond's median. The formation energy is from the elements' crystals and molecules, whose runs had their own cutoff and k-meshes, with no correction. The electrons' responses are plain r²SCAN's. The spectrum is of independent electrons on a finer mesh, with the empty bands raised by HSE06's shift. Tauc's line is fitted where α is 30,000 to 200,000 per cm, and no gap is given where it ends well below the cells' lowest transitions. The index is at 633 nm, from ε∞ in a finite field, with that spectrum's dispersion.", "check_against_measurements": {"summary": "Against measurements on dense films and bulk glasses of oxides and oxynitrides, this method's mean error, and its root-mean-square error in a change, were: density 1% low and 5% (45 cases); Young's modulus 18% low and 21% (29 cases); index 1% high and 3% (34 cases); dielectric constant κ 3% low and 37% (76 cases); Tauc gap 13% low and 23% (31 cases, and 1 with no value). Over amorphous materials of all sorts, they were 1% high and 2% for 50 bond lengths, and 1% high and 13% for 53 coordination numbers. No formation energy or thermal conductivity was compared.", "properties": {"density": {"bar": "met", "least_change_taken_as_resolved": "12%"}, "Young's modulus": {"bar": "missed, with an error in a change of 21% (23% among films), against a bar of 11% and 64% for predicting no change", "least_change_taken_as_resolved": "26%"}, "refractive index": {"bar": "missed, with an error in a change of 4.1% among films, against a bar of 3.5% and 19% for predicting no change", "least_change_taken_as_resolved": "7%"}, "dielectric constant κ": {"bar": "missed, with an error in a change of 37% (45% among films), against a bar of 15% and 90% for predicting no change", "least_change_taken_as_resolved": "57%"}, "Tauc gap": {"bar": "missed, with an error in a change of 23%, against a bar of 9% and 39% for predicting no change", "least_change_taken_as_resolved": "26%"}, "mean bond length": {"bar": "missed, with an error in a change of 2.7% among films, against a bar of 2% and 22% for predicting no change", "least_change_taken_as_resolved": "4%"}, "mean coordination number": {"bar": "missed, with an error in a change of 13% (15% among films), against a bar of 10% and 69% for predicting no change", "least_change_taken_as_resolved": "17%"}}}, "known_limit": "In the comparison with measurements, five of nine films with much La or Zr had a calculated κ of 1.6 to 1.8 times the measured one, though two of LaLuO₃ had a third too little. So a rise in κ that comes from adding either may not be real.", "density_g_per_cm3": {"mean": 5.57, "standard_error": 0.031, "cells": 6}, "youngs_modulus_gpa": {"mean": 72.239, "standard_error": 1.664, "cells": 6}, "refractive_index": {"mean": 2.29, "standard_error": 0.008, "cells": 4}, "static_dielectric_constant": {"mean": 23.258, "standard_error": 1.223, "cells": 4}, "tauc_gap_ev": {"mean": 2.941, "standard_error": 0.092, "cells": 4}, "mean_coordination": {"mean": 5.523, "standard_error": 0.05, "cells": 6}, "mean_bond_length_angstrom": {"mean": 2.43, "standard_error": 0.005, "cells": 6}, "formation_energy_ev_per_atom": {"mean": -2.531, "standard_error": 0.005, "cells": 6}, "reuss_lower_bound_on_youngs_modulus_gpa": 64.112, "neighbours": {"Ba": {"N": {"number": 2.541, "median_distance_angstrom": 2.865}, "O": {"number": 3.676, "median_distance_angstrom": 2.726}}, "La": {"N": {"number": 2.568, "median_distance_angstrom": 2.5}, "O": {"number": 3.212, "median_distance_angstrom": 2.482}}, "N": {"Ba": {"number": 0.653, "median_distance_angstrom": 2.865}, "La": {"number": 2.604, "median_distance_angstrom": 2.5}, "Si": {"number": 0.66, "median_distance_angstrom": 1.732}, "Y": {"number": 0.819, "median_distance_angstrom": 2.368}}, "O": {"Ba": {"number": 0.743, "median_distance_angstrom": 2.726}, "La": {"number": 2.563, "median_distance_angstrom": 2.482}, "Si": {"number": 0.273, "median_distance_angstrom": 1.676}, "Y": {"number": 0.721, "median_distance_angstrom": 2.275}}, "Si": {"N": {"number": 2.568, "median_distance_angstrom": 1.732}, "O": {"number": 1.351, "median_distance_angstrom": 1.676}}, "Y": {"N": {"number": 2.565, "median_distance_angstrom": 2.368}, "O": {"number": 2.87, "median_distance_angstrom": 2.275}}}, "spectrum": {"note": "Near and below the gap it includes the defect states that so fast a quench leaves.", "photon_energy_ev": [1.9, 2.4, 2.9, 3.4, 3.9, 4.4, 4.9, 5.4, 5.9], "epsilon_2": [0.0, 0.003, 0.093, 0.434, 1.443, 2.6, 3.502, 4.177, 4.485]}, "notes_on_the_results": {"remarks": ["HSE06's highest filled and lowest empty levels at Γ, which may be a defect's, lie 2.61, 3.07, 2.74, 2.33 eV apart in the cells. It puts the six levels on each side of the gap 0.77 eV further apart, on average, than r²SCAN does.", "Tauc's line is fitted to the cells' mean r²SCAN spectrum of independent electrons, raised by that much, where α is 30,000 to 200,000 cm⁻¹. α first reaches 10,000 cm⁻¹ at 3.15 eV and 100,000 cm⁻¹ at 3.90 eV.", "The cells' own indices are 2.269, 2.300, 2.289, 2.303, and those cells' mean density is 5.592 g/cm³."]}, "run_times": ["melt and quench on the learned potential PET-MAD-S 1.6 (with VASP's single points, to correct its pressure), 6 runs (96 to 103 atoms): 5,694 to 10,127 s each on 4 vCPUs (AMD EPYC, Intel Xeon).", "r²SCAN+rVV10 relaxation in VASP, 6 runs (96 to 103 atoms): 835 to 2,239 s each on 16 vCPUs (AMD EPYC, Intel Xeon).", "r²SCAN response to a field in VASP, 4 runs (96 to 100 atoms): 2,710 to 8,497 s each on 16 vCPUs (AMD EPYC, Intel Xeon).", "r²SCAN+rVV10 force constants in VASP, 4 runs (96 to 100 atoms): 939 to 2,131 s each on 16 vCPUs (AMD EPYC, Intel Xeon).", "r²SCAN+rVV10 elastic constants in VASP, 6 runs (96 to 103 atoms): 1,386 to 2,981 s each on 16 vCPUs (AMD EPYC, Intel Xeon).", "HSE06 levels in VASP, 4 runs (96 to 100 atoms): 448 to 602 s each on 16 vCPUs (AMD EPYC, Intel Xeon).", "r²SCAN optical spectrum in VASP, 4 runs (96 to 100 atoms): 1,304 to 3,119 s each on 16 vCPUs (AMD EPYC, Intel Xeon)."]}